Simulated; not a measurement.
{"formula": "Nb2P4O15", "space_group": "P2_1", "property": "point defect", "of": {"defect": "interstitial O"}, "method": {"name": "r²SCAN supercell at one k-point, searched from several starting structures in PBEsol, corrected for its size, and set against HSE06's band edges", "program": "VASP 6.6.1, with our DFT code for the band edges and the permittivity, and pydefect 0.10.1 for the correction"}, "notes": ["Charges from +4 to −2 were calculated, in a supercell of 84 atoms whose images lie 10.7 Å apart. There, at one mean-value k-point, away from Γ, VASP relaxed 23 defect structures with PBEsol, and then, with r²SCAN, the best at each charge that the defect held. A relaxation stops, often at its first step in the second functional, once it is predicted to gain under 4 meV more in the first or 8 meV in the second, and that gain is counted. One that runs out of steps may have up to 50 meV left. The size correction (after Kumagai and Oba) uses a static permittivity of 6.6 to 8.3 by axis.", "The remaining notes are on the crystal's structure and ground state.", "In a wide-gap oxide of Ti, V, Nb, Ta, Mo or W, the gap in r²SCAN is typically 0 to 15% below the measured edge of absorption, by our tests."], "caution": "Some of these results are doubtful; see the notes after them.", "structure": {"cell": {"a": 8.435, "b": 6.649, "c": 10.951, "beta": 105.79}, "sites": [["Nb", "2a", 0.1961, 0, 0.4017], ["Nb", "2a", 0.2158, 0.9766, 0.8975], ["P", "2a", 0.1732, 0.6731, 0.1432], ["P", "2a", 0.1901, 0.2971, 0.6577], ["P", "2a", 0.413, 0.6149, 0.6113], ["P", "2a", 0.4163, 0.3512, 0.1456], ["O", "2a", 0.0153, 0.5566, 0.094], ["O", "2a", 0.0355, 0.4152, 0.5983], ["O", "2a", 0.1606, 0.2149, 0.3159], ["O", "2a", 0.1707, 0.809, 0.7769], ["O", "2a", 0.1735, 0.809, 0.2534], ["O", "2a", 0.1993, 0.2271, 0.7909], ["O", "2a", 0.2193, 0.1273, 0.5739], ["O", "2a", 0.2218, 0.7826, 0.0376], ["O", "2a", 0.2815, 0.7108, 0.5113], ["O", "2a", 0.3089, 0.1986, 0.0661], ["O", "2a", 0.319, 0.5193, 0.1975], ["O", "2a", 0.3451, 0.4425, 0.6823], ["O", "2a", 0.4463, 0.0215, 0.4294], ["O", "2a", 0.464, 0.957, 0.9143], ["O", "2a", 0.4818, 0.7692, 0.7213]], "relaxed_in": "r²SCAN", "starting_structure": "a calculated one from the Materials Project"}, "values": {"host_band_gap_eV": 5.34, "stable_charges": [3, 1, 0, -2], "further_charges_may_be_stable": true, "transition_levels": [{"charges": "+3/+1", "above_valence_band_eV": 1.06, "below_conduction_band_eV": 4.28}, {"charges": "+1/0", "above_valence_band_eV": 2.24, "below_conduction_band_eV": 3.1}, {"charges": "0/-2", "above_valence_band_eV": 3.39, "below_conduction_band_eV": 1.95}], "formation_energy_with_fermi_level_at_valence_band_top_eV": {"+4": -2.22, "+3": -2.59, "+2": -1.43, "+1": -0.47, "0": 1.77, "-2": 8.56}, "formation_energy_with_fermi_level_in_mid_gap_eV": 1.77, "growth_for_these_energies": {"favours_the_defect": "most", "chemical_potentials_from_elements_at_0_K_eV": {"O": -1.1}, "in_equilibrium_with": ["the phases into which the crystal would decompose, in its place", "O₂ gas at 1000 K and 1 bar"]}, "opposite_growth": {"chemical_potentials_from_elements_at_0_K_eV": {"O": -2.53}, "in_equilibrium_with": ["the phases into which the crystal would decompose, in its place", "solid P₂O₅ from the Materials Project", "solid Nb₅O₂(PO₄)₇", "solid Nb₂(PO₄)₃ from the Materials Project"], "adds_to_formation_energy_eV": 1.43}, "unpaired_electrons": {"+3": 1, "+1": 1, "0": 0, "-2": 0}, "capture_of_a_carrier": {"charge_before": 1, "captures": "electron", "zero_phonon_line_eV": 3.1, "relaxation_energy_eV": 1.52, "mean_phonon_energy_meV": 90, "huang_rhys_factor": 16.9, "classical_barrier_to_nonradiative_capture_eV": 0.41, "emission_peak_if_radiative_eV": 1.57, "emission_width_at_300_K_eV": 0.9}}, "ground_state": {"method": "r²SCAN", "program": "our DFT code", "energy_above_hull_meV_per_atom": 15, "magnetic_order": "none"}, "notes_on_the_results": {"notes": ["Aligned by the mean electrostatic potential, HSE06's valence-band top lies 0.81 eV below r²SCAN's, and its conduction-band bottom 0.46 eV above r²SCAN's, whose gap is 4.08 eV with the supercell's settings. Unless it is said below, a deep level stays put while those edges move, so its depth changes by that edge's shift.", "The level (+3/+1) takes more than one electron at once, but there the charge +2 lies 0.10 eV higher, so near that a negative U isn't shown. The level (0/−2) takes more than one electron at once (negative U), and there the charge −1 lies 0.27 eV higher with its hole self-trapped (and its self-interaction taken out).", "At a charge of −2, it has 1 P at 1.52 Å and 1 Nb at 2.18 Å, and one P atom has moved 1.2 Å towards it. At a charge of 0, it has 1 O at 1.47 Å. At a charge of +1, with one unpaired electron and 91% of the atoms' spin on two O, it has 1 O at 1.32 Å. At a charge of +3, with one unpaired electron and 95% of the atoms' spin on three O, it has 2 O at 1.36 Å.", "These energies put the crystal 15 meV per atom above its competing phases of other formulas, which is within the functional's error, so it is taken as level with them, which narrows the chemical potentials' range or fixes them. From its element at 0 K, whatever else that would form, it costs 1.10 eV less.", "At a charge of +1 the defect can capture an electron from the conduction-band bottom, which frees 3.10 eV. The atoms then move, by 2.5 amu^½ Å in mass-weighted distance, and give 1.52 eV to phonons, so the emission peaks at 1.57 eV. Of that relaxation, 0.38 eV is the correction for the cell's size, mostly for the ions' polarisation beyond it. The motion and its forces are only those within the cell. By the forces that set off that motion, the phonons' mean energy is 90 meV, and so the Huang–Rhys factor is 17. That makes the band 0.87 eV wide at half its height in the cold, and 0.90 eV at 300 K. The two states' parabolas cross 0.41 eV up, which is the classical barrier to capture without light. Any error in HSE06's gap passes into these energies. Stiff modes rule the phonons' mean energy, so the Huang–Rhys factor is a lower bound. The electron is taken from its band's edge, though by this method it first traps itself in this crystal, by 0.84 eV, which would lower the zero-phonon line by as much. In our tests in GaN, this method's emission peaks were 0.15 to 0.9 eV too low.", "With the Fermi level at the valence-band top, the formation energy is 5.44 eV at a charge of −1. By these runs that charge is never stable.", "O₂ is taken as no richer than at 1000 K and 1 bar, and all else is at 0 K. With the Fermi level less than 0.86 eV above the valence-band top, or less than 1.06 eV below the conduction-band bottom, its energy is below zero, so it would form until it had pushed the Fermi level back.", "The size correction reaches 3.1 eV, so the energy at a charge of +4 and +3 is less sure. By this method, the last hole at a charge of +3 is bound hardly more deeply, if at all, than one that traps itself in the perfect crystal, which gains 1.08 eV with its self-interaction avoided. So it may belong or pass to the host, and that charge may not be stable. Each charge's spin was chosen at a k-point that splits degenerate levels, and in PBEsol unless another came close there, so a higher one may be the true one. Only its likeliest places were calculated, so a lower one may have been missed. Only the nearest neighbours are listed, so longer bonds may be left out. In such a compound of Nb, HSE06's gap may be too wide as well as too narrow, and the levels' depths err with it. The edges' error also passes into the formation energies of charged states, and of those with a shallow or localised carrier.", "The remaining notes are on the crystal's structure and ground state.", "The crystal's relaxation began in space group P1 with 42 atoms in the primitive cell, and ended within 0.03 Å of the higher symmetry of space group P2_1."], "on_the_method": {"known_error": "This sort of defect wasn't checked systematically, but donors' levels deeper than 0.1 eV were 0.4 eV from measured ones on average, and anion vacancies' 0.6 eV; formation energies were 0.5 eV off for Schottky and Frenkel pairs, nearly all in halides, and a like calculation of neutral oxygen vacancies was 0.8 eV off."}}, "run_times": {"this_property": ["Our DFT code, r²SCAN single point, 2 runs (42 atoms): 22 s (18 k-points) and 73 s (72 k-points) on 16 vCPUs (Intel Xeon).", "Our DFT code, HSE06 single point with band energies (42 atoms, 12 k-points, bands at 1 k-point): 7.6 min on 16 vCPUs (Intel Xeon).", "Our DFT code, r²SCAN single point with band energies (42 atoms, 45 k-points, bands at 4 k-points): 46 s on 16 vCPUs (Intel Xeon).", "Our DFT code, r²SCAN DFPT Γ-point phonons, permittivity and Born charges with their ground state (42 atoms, 18 k-points, further k-points of its own for the field's response): 4.5 min on 16 vCPUs (AMD EPYC).", "pydefect, finite-size charge corrections, 34 runs: 2 to 4 s each on 4 vCPUs, summing to 80 s.", "Its runs, timed or not, include those on the perfect crystal, and any on an element, but not those behind its hull of competing phases."]}}